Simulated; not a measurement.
{"formula": "Ti3C", "space_group": "Immm", "property": "electric field gradients and quadrupole couplings", "method": {"name": "r²SCAN", "program": "dft", "known_error": "In our tests on 74 crystals, 83 quadrupole couplings of various elements lay typically 10% from the measured ones, and within 25% four times in five, though small ones can be far off."}, "notes": ["The gradients are for atoms at rest. Vzz is the tensor's principal value of largest size. A coupling is the size of eQVzz/h, for the isotope's tabulated quadrupole moment Q (Stone, IAEA, INDC(NDS)-0833, 2021). A site's number counts its element's sites in the structure's order."], "caution": "Some of these results are doubtful; see the notes after them.", "values": {"sites": {"Ti1": {"Vzz_1e21_V_per_m2": -9.99, "asymmetry": 0.18, "Vzz_axis": "along b (towards a neighbouring C)", "isotope": "49Ti", "quadrupole_coupling_size_MHz": 59.6, "highest_NQR_line_MHz": 12.7}, "Ti2": {"Vzz_1e21_V_per_m2": 5.4, "asymmetry": 0.0, "Vzz_axis": "along b", "isotope": "49Ti", "quadrupole_coupling_size_MHz": 32.2, "highest_NQR_line_MHz": 6.91}, "C": {"Vzz_1e21_V_per_m2": 0.36, "asymmetry": 0.75}}}, "structure": {"cell": {"a": 3.083, "b": 4.171, "c": 9.084}, "sites": [["Ti", "2a", 0, 0, 0], ["Ti", "4i", 0, 0, 0.343], ["C", "2d", 0.5, 0, 0.5]], "relaxed_in": "r²SCAN", "starting_structure": "a calculated one from the Open Quantum Materials Database"}, "ground_state": {"method": "r²SCAN", "program": "dft", "energy_above_hull_meV_per_atom": 80, "magnetic_order": "none"}, "notes_on_the_results": {"notes": ["At C, a coarser mesh of k-points may change the gradient by up to a quarter, or by 0.04 × 10²¹ V/m² where it is small."]}, "run_times": {"this_property": ["r²SCAN single point with electric field gradients, 2 runs (4 atoms): 9 s (6,561 k-points) and 20 s (17,496 k-points) on 16 vCPUs (AMD EPYC)."]}}